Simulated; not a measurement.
{"material": "amorphous SiO₂/largely crystalline HfO₂ with an oxide layer of 75% Ta and 25% Sc", "family": "dipole layers between amorphous silica and largely crystalline hafnia", "design": {"dopant": "Sc", "codopant": "Ta", "share": 75}, "added_cations_1e14_per_cm2": {"Sc": 1.81, "Ta": 5.44}, "method": "Learned potentials made this structure. NEP89 quenched the two films, and PET-MAD relaxed them, and then, with every mass set to 25 u, melted the middle of the stack at 5000 K, held it at 3200 K for 4.5 ps, cooled it to 1400 K in 9 ps and then to 100 K, and relaxed it. r²SCAN at 500 eV (PAW, Γ point, dipole correction) then relaxed it for up to 12 steps, towards 0.12 eV/Å. Atoms tagged 0 stayed where the potentials put them, and those tagged 2 moved as one body. The undoped stacks' and crystalline oxides' values were calculated beforehand in the DFT code, with the same PAW files. A threshold shift is the vacuum step of a blank, which is the same stack with a layer of HfO₂, less this stack's.", "check_against_measurements": "This method missed its check: for six elements, differences between mean shifts were 0.32 V off, where 0.25 was allowed and predicting no change gives 0.44. That supports a large change's direction, and not its size. The other quantities are unchecked. Measured with Sc alone, in other stacks: −0.05 V for a whole film of its oxide, with fixed charge taken out (Adachi et al., ECS Transactions 11(4), 157, 2007).", "limits": "There is no silicon channel, gate metal or fixed charge, and the layer was put at the interface by hand. The potentials have no explicit long-range electrostatics. PET-MAD's energies favour large dipoles more than r²SCAN's do, so it probably exaggerates differences between layers. The slab's free faces can set its gap. The melt's height is fixed by an assumed volume for each oxide, which the added thickness mostly repeats.", "note": "This is one small glass. Its step scatters from glass to glass by 0.6 to 1.2 V, depending on the layer, so only the mean of many is a prediction. A state's shares are as the DFT code divides it among the atoms, and another division would give other shares.", "zero_of_the_shifts": "The blank only adds HfO₂ to HfO₂, which should shift nothing, yet its vacuum step lies 0.26 ± 0.05 V from that of the stack with no layer, for an unknown cause. So the zero of these shifts is unsure by about that much, and those from the blank were mostly more negative than the measured ones. This layer's mean shift is negative from the blank and positive from the stack with no layer, so the calculation doesn't show which way it moves a threshold.", "threshold_shift_of_all_cells_V": {"mean": -0.075, "standard_error": 0.071, "cells": 124, "mean_from_the_stack_with_no_layer": 0.193}, "r2SCAN": {"vacuum_step_hafnia_less_silica_eV": -0.125, "slab_gap_eV": 3.987, "highest_filled_state_shares": {"O": 0.95, "Si": 0.0, "Hf": 0.04, "Sc": 0.0, "Ta": 0.01}, "lowest_empty_state_shares": {"O": 0.33, "Si": 0.01, "Hf": 0.02, "Sc": 0.14, "Ta": 0.5}, "threshold_shift_V": -0.642, "largest_force_left_eV_per_angstrom": 0.052, "dopants": {"Sc": {"effective_coordination_number": 4.99, "oxygen_bond_angstrom": 2.071, "share_of_its_oxygens_on_Si": 0.22, "share_of_its_oxygens_on_Hf": 0.56}, "Ta": {"effective_coordination_number": 5.1, "oxygen_bond_angstrom": 1.946, "share_of_its_oxygens_on_Si": 0.21, "share_of_its_oxygens_on_Hf": 0.57}}, "Si_O_Si_bridges": 42, "oxygens_on_one_Si": 11, "O_O_bonds": 0}, "structure_from_the_learned_potentials": {"cell_angstrom": [10.5, 10.5, 30.0], "elements": "O Si Si O O Si Si O O Si O O O O O O Si Si O O O O O Si O O O O O Si O O Si Si Si O O O O O Si O Si O O Si O Si O O O O O O Si Si Si O Si O Si O O O O O Si Si Si O O O O O Hf O O O O O Hf O Hf O Hf O O O O Hf O O O O O Hf O Hf Hf O Hf O O Hf Hf O O O O Hf O O Hf O O Hf Hf O Hf Hf O Hf Hf O O O Hf O O O O Hf O Hf O O Hf Hf O O O O O O Sc Ta O O O O Ta O O O Ta O O O O O Ta Sc O Ta O Ta O O O O", "tags": "10001001011011011111001100001111101001110010110010011001110010110010011122221221212122121122222112222121121211221221121211111121211221122211111111111111111111111111111111", "positions_angstrom": [[2.483, 4.294, 10.46], [0.858, 0.258, 6.82], [0.683, 7.931, 6.472], [0.767, 7.976, 8.102], [5.05, 2.736, 12.103], [5.648, 7.048, 6.726], [1.409, 3.101, 6.885], [4.776, 6.056, 13.24], [6.904, 7.275, 5.674], [4.167, 2.843, 13.491], [0.076, 9.245, 12.309], [8.52, 2.298, 8.347], [2.777, 3.554, 13.016], [5.322, 0.156, 11.734], [2.857, 6.079, 8.191], [2.404, 0.128, 12.409], [9.396, 8.535, 15.605], [5.07, 1.573, 10.983], [9.087, 7.285, 11.511], [1.896, 8.849, 10.442], [10.346, 3.455, 6.626], [1.143, 9.414, 5.938], [4.777, 9.489, 15.131], [9.332, 8.879, 11.339], [4.306, 6.373, 6.07], [8.108, 4.556, 7.126], [7.948, 8.412, 7.759], [8.141, 2.042, 5.874], [7.908, 9.6, 11.718], [7.594, 2.557, 9.672], [9.262, 2.328, 13.597], [0.479, 3.184, 11.769], [5.332, 6.583, 11.864], [8.178, 8.204, 6.138], [6.33, 9.442, 11.328], [1.36, 10.481, 8.342], [1.685, 6.778, 5.944], [3.62, 1.723, 10.139], [6.309, 9.3, 9.727], [2.436, 8.34, 13.203], [8.206, 0.493, 6.428], [6.148, 6.028, 7.874], [9.382, 3.129, 12.183], [6.993, 0.261, 7.522], [5.121, 1.247, 17.019], [1.678, 9.252, 12.026], [1.627, 2.932, 8.472], [8.802, 3.104, 6.951], [9.896, 9.329, 9.864], [5.395, 8.51, 7.456], [6.852, 3.969, 9.377], [8.538, 2.402, 10.979], [4.32, 6.26, 10.547], [9.749, 0.4, 6.942], [2.838, 5.842, 6.597], [2.948, 2.986, 9.423], [8.326, 5.92, 11.117], [6.752, 5.961, 11.441], [6.639, 9.308, 8.191], [1.596, 1.596, 6.252], [1.701, 4.198, 12.021], [2.412, 4.269, 6.312], [5.567, 8.184, 11.967], [6.291, 1.625, 9.923], [9.667, 7.594, 5.948], [8.064, 9.692, 5.433], [3.562, 5.373, 9.48], [0.899, 9.18, 9.193], [7.376, 5.182, 8.443], [8.447, 5.876, 9.468], [8.156, 2.218, 16.825], [4.118, 3.969, 8.83], [4.541, 6.579, 22.756], [4.211, 8.328, 24.567], [3.063, 10.079, 24.141], [7.02, 4.829, 24.52], [0.673, 1.31, 20.987], [9.464, 8.332, 24.564], [7.063, 10.082, 22.561], [4.825, 3.652, 14.708], [0.399, 1.329, 23.034], [3.27, 5.484, 20.133], [5.656, 4.828, 23.042], [0.652, 4.651, 20.705], [3.066, 3.079, 24.138], [1.768, 4.834, 24.517], [8.44, 5.127, 20.506], [7.069, 6.573, 22.559], [2.085, 10.242, 15.493], [6.973, 9.908, 20.464], [4.539, 3.079, 22.748], [4.537, 10.082, 22.756], [9.79, 6.583, 22.751], [1.766, 1.329, 24.507], [9.464, 4.834, 24.567], [2.022, 10.141, 20.323], [2.996, 8.4, 20.171], [8.319, 6.579, 24.144], [5.654, 1.331, 23.046], [9.462, 1.325, 24.562], [8.317, 3.08, 24.149], [8.968, 3.075, 19.387], [1.813, 3.083, 22.554], [1.788, 2.876, 20.36], [4.637, 1.385, 19.151], [7.069, 3.08, 22.563], [5.761, 10.04, 18.823], [9.789, 3.083, 22.759], [6.022, 3.112, 18.81], [4.627, 4.736, 18.979], [9.783, 10.079, 22.746], [7.022, 8.329, 24.513], [9.782, 8.673, 19.167], [1.813, 10.076, 22.554], [1.818, 6.579, 22.554], [7.244, 3.311, 20.442], [7.107, 6.718, 20.421], [4.208, 1.334, 24.567], [1.396, 6.582, 14.144], [3.066, 6.578, 24.142], [0.372, 6.817, 19.114], [1.715, 0.931, 17.15], [1.914, 6.831, 20.478], [5.901, 4.805, 20.908], [8.542, 0.027, 19.307], [0.642, 10.184, 18.749], [0.404, 4.833, 23.04], [0.896, 2.202, 18.613], [1.77, 8.331, 24.511], [6.185, 1.386, 20.792], [0.548, 8.547, 20.917], [8.317, 10.078, 24.143], [7.02, 1.333, 24.522], [9.49, 1.48, 18.297], [5.837, 8.269, 20.947], [4.21, 4.825, 24.561], [0.403, 8.333, 23.036], [5.652, 8.33, 23.042], [8.333, 8.396, 20.652], [10.275, 1.096, 16.421], [3.295, 1.202, 20.741], [3.431, 3.054, 19.113], [7.441, 10.277, 16.44], [3.098, 0.216, 18.422], [6.241, 2.772, 16.252], [5.784, 9.812, 16.83], [3.904, 1.363, 14.061], [6.149, 6.086, 18.71], [6.023, 7.886, 16.936], [0.12, 7.797, 14.862], [3.28, 10.104, 14.154], [8.919, 4.702, 12.018], [3.89, 4.86, 17.116], [1.339, 5.706, 12.329], [2.006, 4.491, 16.463], [8.8, 4.995, 17.437], [8.229, 7.358, 15.646], [9.078, 9.879, 14.682], [6.479, 5.042, 16.174], [0.797, 4.874, 15.067], [9.766, 5.193, 19.013], [4.767, 5.604, 15.181], [0.923, 4.672, 17.936], [7.377, 6.435, 17.069], [2.86, 6.21, 15.408], [8.634, 1.195, 15.146], [6.904, 1.709, 14.708], [9.708, 8.809, 17.151], [2.264, 2.666, 16.263], [8.45, 6.978, 18.723]]}, "structure_after_r2SCAN": {"cell_angstrom": [10.5, 10.5, 30.0], "elements": "O Si Si O O Si Si O O Si O O O O O O Si Si O O O O O Si O O O O O Si O O Si Si Si O O O O O Si O Si O O Si O Si O O O O O O Si Si Si O Si O Si O O O O O Si Si Si O O O O O Hf O O O O O Hf O Hf O Hf O O O O Hf O O O O O Hf O Hf Hf O Hf O O Hf Hf O O O O Hf O O Hf O O Hf Hf O Hf Hf O Hf Hf O O O Hf O O O O Hf O Hf O O Hf Hf O O O O O O Sc Ta O O O O Ta O O O Ta O O O O O Ta Sc O Ta O Ta O O O O", "tags": "10001001011011011111001100001111101001110010110010011001110010110010011122221221212122121122222112222121121211221221121211111121211221122211111111111111111111111111111111", "positions_angstrom": [[2.515, 4.398, 10.386], [0.858, 0.258, 6.82], [0.683, 7.931, 6.472], [0.767, 7.976, 8.102], [5.001, 2.929, 12.016], [5.648, 7.048, 6.726], [1.409, 3.101, 6.885], [4.582, 6.223, 13.061], [6.904, 7.275, 5.674], [4.108, 3.132, 13.398], [0.033, 9.417, 12.222], [8.52, 2.298, 8.347], [2.735, 3.865, 12.93], [5.279, 0.274, 11.751], [2.857, 6.079, 8.191], [2.298, 0.385, 12.248], [9.229, 8.906, 15.367], [5.058, 1.69, 10.984], [9.002, 7.447, 11.469], [1.897, 8.901, 10.428], [10.346, 3.455, 6.626], [1.143, 9.414, 5.938], [4.635, 9.821, 15.0], [9.284, 9.029, 11.277], [4.306, 6.373, 6.07], [8.108, 4.556, 7.126], [7.948, 8.412, 7.759], [8.141, 2.042, 5.874], [7.886, 9.796, 11.627], [7.613, 2.579, 9.678], [9.284, 2.591, 13.528], [0.486, 3.389, 11.649], [5.305, 6.718, 11.764], [8.178, 8.204, 6.138], [6.305, 9.584, 11.305], [1.36, 10.481, 8.342], [1.685, 6.778, 5.944], [3.635, 1.779, 10.104], [6.26, 9.373, 9.708], [2.385, 8.612, 13.135], [8.206, 0.493, 6.428], [6.148, 6.028, 7.874], [9.411, 3.316, 12.108], [6.993, 0.261, 7.522], [4.951, 1.709, 16.796], [1.633, 9.47, 11.944], [1.627, 2.932, 8.472], [8.802, 3.104, 6.951], [9.877, 9.382, 9.793], [5.395, 8.51, 7.456], [6.852, 3.969, 9.377], [8.589, 2.51, 10.95], [4.379, 6.386, 10.404], [9.749, 0.4, 6.942], [2.838, 5.842, 6.597], [2.961, 3.039, 9.397], [8.286, 6.056, 11.081], [6.718, 6.04, 11.419], [6.639, 9.308, 8.191], [1.596, 1.596, 6.252], [1.666, 4.446, 11.905], [2.412, 4.269, 6.312], [5.603, 8.297, 11.935], [6.318, 1.653, 9.963], [9.667, 7.594, 5.948], [8.064, 9.692, 5.433], [3.61, 5.407, 9.443], [0.899, 9.18, 9.193], [7.376, 5.182, 8.443], [8.417, 5.941, 9.439], [8.037, 2.656, 16.673], [4.15, 3.993, 8.792], [4.283, 7.14, 22.484], [3.953, 8.89, 24.295], [2.804, 10.64, 23.869], [6.762, 5.39, 24.249], [0.404, 1.869, 20.695], [9.206, 8.893, 24.292], [6.804, 10.644, 22.29], [4.738, 3.976, 14.595], [0.14, 1.89, 22.763], [3.037, 6.033, 19.844], [5.397, 5.389, 22.771], [0.409, 5.189, 20.435], [2.807, 3.64, 23.867], [1.509, 5.396, 24.245], [8.206, 5.652, 20.281], [6.81, 7.134, 22.288], [1.922, 10.585, 15.343], [6.781, 10.44, 20.228], [4.28, 3.64, 22.476], [4.279, 10.643, 22.485], [9.532, 7.144, 22.48], [1.508, 1.89, 24.235], [9.205, 5.396, 24.296], [1.79, 10.688, 20.082], [2.786, 8.962, 19.945], [8.06, 7.14, 23.872], [5.395, 1.892, 22.774], [9.203, 1.886, 24.291], [8.059, 3.641, 23.878], [8.783, 3.577, 19.212], [1.555, 3.644, 22.283], [1.586, 3.411, 20.1], [4.436, 1.908, 18.913], [6.81, 3.641, 22.291], [5.557, 10.548, 18.616], [9.531, 3.644, 22.487], [5.842, 3.626, 18.527], [4.426, 5.252, 18.75], [9.525, 10.64, 22.474], [6.764, 8.89, 24.241], [9.566, 9.187, 18.919], [1.555, 10.637, 22.282], [1.559, 7.14, 22.283], [7.033, 3.843, 20.184], [6.868, 7.249, 20.161], [3.949, 1.895, 24.295], [1.189, 6.89, 13.911], [2.807, 7.139, 23.87], [0.183, 7.346, 18.864], [1.55, 1.386, 16.906], [1.716, 7.395, 20.223], [5.654, 5.334, 20.633], [8.349, 0.533, 19.075], [0.418, 10.714, 18.494], [0.146, 5.394, 22.768], [0.77, 2.724, 18.342], [1.512, 8.892, 24.24], [5.95, 1.929, 20.529], [0.317, 9.098, 20.647], [8.058, 10.64, 23.871], [6.761, 1.894, 24.25], [9.367, 1.986, 18.146], [5.619, 8.81, 20.674], [3.952, 5.386, 24.29], [0.144, 8.894, 22.764], [5.393, 8.892, 22.771], [8.109, 8.904, 20.389], [10.117, 1.496, 16.248], [3.048, 1.763, 20.498], [3.255, 3.582, 18.881], [7.291, 10.741, 16.253], [2.906, 0.712, 18.211], [6.141, 3.232, 16.112], [5.634, 10.272, 16.663], [3.776, 1.667, 13.944], [5.973, 6.55, 18.438], [5.953, 8.384, 16.78], [-0.029, 8.147, 14.672], [3.145, 10.416, 14.04], [8.922, 4.868, 11.962], [3.707, 5.308, 16.875], [1.288, 5.969, 12.088], [1.814, 4.916, 16.244], [8.642, 5.452, 17.222], [8.042, 7.754, 15.345], [8.908, 10.247, 14.466], [6.32, 5.484, 15.963], [0.591, 5.212, 14.821], [9.574, 5.729, 18.829], [4.585, 5.945, 15.024], [0.747, 5.191, 17.703], [7.256, 6.87, 16.838], [2.643, 6.57, 15.173], [8.484, 1.553, 15.028], [6.811, 2.192, 14.52], [9.506, 9.202, 16.911], [2.124, 3.102, 16.011], [8.268, 7.448, 18.502]]}, "run_times": ["melt and quench of 2 cells with the learned potential PET-MAD, 64 runs (170 atoms): 2,195 to 5,505 s each on 4 vCPUs (AMD EPYC, Intel Xeon).", "r²SCAN relaxation, 126 runs (170 atoms): 146 to 971 s each on 16 vCPUs (AMD EPYC, Intel Xeon).", "HSE06 single point, 4 runs (170 atoms): 446 to 531 s each on 16 vCPUs (AMD EPYC)."]}